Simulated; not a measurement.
{"material": "amorphous Ga₀.₈Ba₀.₂O₁.₄ on InAs", "family": "amorphous insulators on silicon, germanium and other cubic channels", "design": {"channel": "InAs", "host": "Ga", "guest": "Ba", "share": 0.2, "nitrogen": 0}, "what": "one periodic stack of amorphous Ga₀.₈Ba₀.₂O₁.₄ and InAs(001), with two interfaces", "formula": "Ba14Ga56In48As40O110", "method": "A stack is periodic, with two abrupt interfaces on InAs(001), and has no native oxide, interlayer, hydrogen or fixed charge. Both of the channel's faces end in In. The insulator has just enough extra anions to take the electrons of the faces' cut bonds. The insulator was melted and quenched between the faces by the learned potential PET-MAD, with every mass set to 25 u, under restraints that keep the channel whole, its back bonds free of anions, the anions apart and the film unpolarised. Then r²SCAN relaxed it for up to about eight steps at one k-point, with the channel's inner planes held, and lined up the two sides by the potentials at their atoms. The insulator's edges are medians over 6 cells of the glass alone, which PET-MAD quenched and r²SCAN relaxed. They are from PBE0 with 1/ε∞ of exact exchange, in one snapshot of PET-MAD's zero-point and 300 K vibrations. The channel's edges are HSE06's at r²SCAN's lattice, with the valence edge raised as spin–orbit coupling raises r²SCAN's. The code is our DFT code, but for the channel's lattice and spin–orbit shift and the glass's ε∞, which are VASP's.", "check_against_measurements": {"summary": "This method failed its check, against internal photoemission from one group on 12 channels and photoemission from seven groups on silicon. Between channels, a change in the insulator's conduction edge over the channel's valence edge was 0.68 eV off (root mean square), where 0.5 was allowed and predicting no change gives 0.70. A change of insulator was 0.69 eV off for electrons, against 0.64, and 0.87 for holes, against 0.92. Without silica, both were about twice as far off as predicting no change. Against internal photoemission, the conduction edges of insulators other than silica lay 0.5 eV too low on silicon, on average, and 0.5 eV too high on germanium. Barriers for holes were 0.7 eV too high on average, and Al₂O₃'s and HfO₂'s on silicon 0.9 to 2.3 eV too high. Nine of the alloy channels weren't compared, SiGe among them. The channel's gap, which the barrier for electrons subtracts, is unchecked, as are the density, the permittivity and the bonds.", "properties": {}}, "caveats": ["The potential feels no long-range field, and it sets where the ions near the interface end up, and so the interface's dipole. Melting eight pairs again in r²SCAN moved their mean barriers by up to 0.7 eV, and the standard errors leave that out.", "A stack has a gap if r²SCAN gives it over 0.3 eV at its one k-point. The others are averaged in, and the mean is unsound if they are the majority.", "By our own rule, a cell is partly crystallised if its cations' strongest Bragg peak is over half a perfect crystal's. Glassy ones have 0.15 to 0.4 of it, and some lie between.", "The hybrid's gaps of these glasses can miss those of real films by about 2 eV either way. Silica's is 9.9 eV against a measured 8.9 (Afanas'ev and Stesmans, 2000)."], "this_stack": {"electron_barrier_ev": 1.812, "hole_barrier_ev": 3.235, "r2scan_gap_at_one_k_point_ev": 0.994}, "mean_of_all_stacks": {"electron_barrier_ev": 1.84, "hole_barrier_ev": 3.207, "percent_with_a_gap": 100.0}, "partly_crystallised": false, "strongest_bragg_peak_of_the_cations": 0.121, "mean_atom_of_the_channel_faces": {"bonds_to_insulator_anions": 2.75, "bonds_to_insulator_cations": 0.625, "bonds_along_the_face": 0.0, "share_with_under_four_bonds": 0.0}, "largest_force_left_ev_angstrom": 0.073, "quench_ps": 14.1, "structure_from_learned_potential": {"lattice_angstrom": [[12.219, 0.0, 0.0], [0.0, 12.219, 0.0], [0.0, 0.0, 34.535]], "sites_fractional": [["In", 0.9864, 0.9616, 0.4428], ["In", 0.2822, 0.2927, 0.437], ["In", 0.9822, 0.518, 0.4291], ["In", 0.3045, 0.7108, 0.468], ["In", 0.5203, 0.9678, 0.449], ["In", 0.7549, 0.2644, 0.4292], ["In", 0.5217, 0.5173, 0.4526], ["In", 0.7403, 0.7755, 0.4389], ["As", 0.128, 0.3882, 0.3966], ["As", 0.3847, 0.1262, 0.4023], ["As", 0.1482, 0.8646, 0.4067], ["As", 0.381, 0.6217, 0.4019], ["As", 0.6135, 0.3884, 0.3964], ["As", 0.883, 0.115, 0.3998], ["As", 0.6218, 0.8858, 0.3899], ["As", 0.864, 0.6499, 0.3912], ["In", 0.0049, 0.2507, 0.3548], ["In", 0.2518, 0.0054, 0.3573], ["In", 0.015, 0.7639, 0.3546], ["In", 0.2579, 0.5091, 0.3535], ["In", 0.4965, 0.2474, 0.354], ["In", 0.7568, 0.0066, 0.3512], ["In", 0.4937, 0.7457, 0.3538], ["In", 0.7494, 0.5028, 0.3527], ["As", 0.125, 0.125, 0.3096], ["As", 0.375, 0.375, 0.3096], ["As", 0.125, 0.625, 0.3096], ["As", 0.375, 0.875, 0.3096], ["As", 0.625, 0.125, 0.3096], ["As", 0.875, 0.375, 0.3096], ["As", 0.625, 0.625, 0.3096], ["As", 0.875, 0.875, 0.3096], ["In", 0.0, 0.0, 0.2654], ["In", 0.25, 0.25, 0.2654], ["In", 0.0, 0.5, 0.2654], ["In", 0.25, 0.75, 0.2654], ["In", 0.5, 0.0, 0.2654], ["In", 0.75, 0.25, 0.2654], ["In", 0.5, 0.5, 0.2654], ["In", 0.75, 0.75, 0.2654], ["As", 0.125, 0.375, 0.2211], ["As", 0.375, 0.125, 0.2211], ["As", 0.125, 0.875, 0.2211], ["As", 0.375, 0.625, 0.2211], ["As", 0.625, 0.375, 0.2211], ["As", 0.875, 0.125, 0.2211], ["As", 0.625, 0.875, 0.2211], ["As", 0.875, 0.625, 0.2211], ["In", 0.0, 0.25, 0.1769], ["In", 0.25, 0.0, 0.1769], ["In", 0.0, 0.75, 0.1769], ["In", 0.25, 0.5, 0.1769], ["In", 0.5, 0.25, 0.1769], ["In", 0.75, 0.0, 0.1769], ["In", 0.5, 0.75, 0.1769], ["In", 0.75, 0.5, 0.1769], ["As", 0.125, 0.125, 0.1327], ["As", 0.375, 0.375, 0.1327], ["As", 0.125, 0.625, 0.1327], ["As", 0.375, 0.875, 0.1327], ["As", 0.625, 0.125, 0.1327], ["As", 0.875, 0.375, 0.1327], ["As", 0.625, 0.625, 0.1327], ["As", 0.875, 0.875, 0.1327], ["In", 0.0019, 0.9999, 0.0872], ["In", 0.2459, 0.2515, 0.0894], ["In", 0.9974, 0.5007, 0.0864], ["In", 0.244, 0.7569, 0.0891], ["In", 0.5102, 0.9934, 0.0897], ["In", 0.7643, 0.2362, 0.0899], ["In", 0.5006, 0.5043, 0.0922], ["In", 0.7584, 0.7452, 0.0855], ["As", 0.1178, 0.3651, 0.0427], ["As", 0.3818, 0.1261, 0.0483], ["As", 0.1096, 0.8635, 0.0424], ["As", 0.3889, 0.6396, 0.0506], ["As", 0.6362, 0.3762, 0.0554], ["As", 0.8848, 0.1281, 0.0378], ["As", 0.6245, 0.8692, 0.0422], ["As", 0.872, 0.6113, 0.0364], ["In", 0.9893, 0.2665, 0.986], ["In", 0.2615, 0.9827, 0.0121], ["In", 0.0294, 0.6767, 0.9871], ["In", 0.2667, 0.4953, 0.0162], ["In", 0.4913, 0.28, 0.013], ["In", 0.7637, 0.982, 0.9999], ["In", 0.4983, 0.7396, 0.9936], ["In", 0.7358, 0.4558, 0.9948], ["O", 0.2248, 0.4666, 0.9167], ["Ga", 0.361, 0.9386, 0.9314], ["Ga", 0.0746, 0.0135, 0.7795], ["O", 0.427, 0.8364, 0.4738], ["O", 0.8788, 0.9154, 0.9578], ["O", 0.7355, 0.849, 0.8928], ["Ga", 0.3526, 0.3551, 0.7986], ["O", 0.644, 0.8694, 0.4837], ["Ga", 0.8219, 0.7233, 0.7879], ["Ba", 0.8321, 0.6, 0.5394], ["Ga", 0.3362, 0.9963, 0.6563], ["O", 0.1216, 0.5345, 0.8434], ["O", 0.2323, 0.7632, 0.6852], ["Ga", 0.0644, 0.165, 0.908], ["O", 0.658, 0.1789, 0.6317], ["O", 0.1874, 0.6896, 0.7689], ["O", 0.9396, 0.0888, 0.7901], ["O", 0.7323, 0.4929, 0.9315], ["O", 0.4658, 0.0638, 0.6414], ["O", 0.4862, 0.3049, 0.7878], ["Ga", 0.6275, 0.9154, 0.9241], ["O", 0.8451, 0.8254, 0.6703], ["O", 0.2266, 0.3738, 0.5448], ["O", 0.4681, 0.061, 0.7857], ["Ga", 0.2678, 0.8344, 0.7301], ["O", 0.1213, 0.7931, 0.9521], ["Ga", 0.393, 0.1804, 0.6169], ["O", 0.972, 0.5276, 0.4897], ["O", 0.7691, 0.6891, 0.7368], ["O", 0.9622, 0.6641, 0.7996], ["O", 0.2344, 0.7937, 0.5176], ["Ga", 0.9142, 0.2709, 0.5603], ["O", 0.6454, 0.5762, 0.674], ["O", 0.6075, 0.4885, 0.7484], ["Ba", 0.6969, 0.0499, 0.524], ["O", 0.068, 0.4889, 0.7532], ["Ga", 0.892, 0.7427, 0.7096], ["O", 0.1294, 0.1396, 0.5571], ["O", 0.9648, 0.3479, 0.6001], ["O", 0.9298, 0.3999, 0.8074], ["Ga", 0.2749, 0.1872, 0.9335], ["O", 0.6082, 0.9458, 0.5842], ["O", 0.3399, 0.1233, 0.571], ["O", 0.8123, 0.2047, 0.7119], ["Ga", 0.9739, 0.5176, 0.7089], ["O", 0.2227, 0.277, 0.7955], ["O", 0.4654, 0.3101, 0.6248], ["Ga", 0.2031, 0.5557, 0.7452], ["O", 0.2347, 0.1987, 0.4844], ["Ga", 0.6729, 0.6469, 0.9334], ["Ga", 0.1418, 0.6827, 0.5351], ["O", 0.7004, 0.0936, 0.8025], ["Ga", 0.5329, 0.5489, 0.5462], ["Ga", 0.4928, 0.8877, 0.7251], ["Ba", 0.9853, 0.2775, 0.7383], ["Ba", 0.64, 0.2273, 0.9074], ["O", 0.8237, 0.672, 0.9403], ["O", 0.3516, 0.2127, 0.7312], ["O", 0.5917, 0.6774, 0.8875], ["O", 0.1349, 0.2345, 0.9496], ["O", 0.6185, 0.9254, 0.7488], ["Ga", 0.4853, 0.1803, 0.7543], ["O", 0.9595, 0.4258, 0.8914], ["O", 0.8832, 0.3713, 0.4428], ["O", 0.4899, 0.0673, 0.4946], ["Ga", 0.1784, 0.19, 0.8368], ["Ga", 0.2059, 0.0565, 0.5969], ["Ga", 0.8586, 0.804, 0.9219], ["O", 0.3072, 0.4985, 0.7813], ["O", 0.1489, 0.8961, 0.7532], ["O", 0.052, 0.893, 0.8168], ["O", 0.3705, 0.4083, 0.4733], ["O", 0.5857, 0.2332, 0.7177], ["Ga", 0.0113, 0.5235, 0.8032], ["Ba", 0.3434, 0.9087, 0.8275], ["O", 0.1947, 0.6295, 0.9901], ["Ga", 0.1581, 0.2557, 0.5244], ["Ga", 0.239, 0.1566, 0.7573], ["O", 0.8764, 0.1291, 0.5615], ["Ga", 0.094, 0.5014, 0.8976], ["O", 0.2561, 0.8808, 0.8981], ["O", 0.3341, 0.4106, 0.8481], ["O", 0.9998, 0.7307, 0.5389], ["O", 0.6754, 0.735, 0.6189], ["Ga", 0.52, 0.661, 0.6762], ["Ga", 0.8812, 0.0384, 0.9237], ["O", 0.622, 0.793, 0.9559], ["Ga", 0.31, 0.6389, 0.68], ["O", 0.2738, 0.9213, 0.6162], ["O", 0.8919, 0.4039, 0.9745], ["O", 0.8415, 0.471, 0.7287], ["O", 0.0104, 0.2815, 0.5167], ["O", 0.9772, 0.8178, 0.8883], ["Ga", 0.4486, 0.6336, 0.8939], ["Ba", 0.7077, 0.3292, 0.7778], ["O", 0.8842, 0.8358, 0.4653], ["O", 0.5984, 0.4596, 0.5079], ["Ga", 0.6076, 0.0371, 0.627], ["O", 0.6937, 0.233, 0.4835], ["O", 0.8049, 0.8512, 0.818], ["Ga", 0.9219, 0.8421, 0.5173], ["O", 0.3963, 0.4119, 0.9896], ["O", 0.469, 0.4847, 0.9084], ["O", 0.627, 0.2669, 0.5602], ["O", 0.4472, 0.6246, 0.4956], ["O", 0.299, 0.0565, 0.9575], ["Ga", 0.2598, 0.7331, 0.9591], ["O", 0.0446, 0.0171, 0.9163], ["O", 0.2055, 0.0703, 0.8047], ["O", 0.8028, 0.8322, 0.55], ["O", 0.9322, 0.824, 0.7519], ["Ga", 0.675, 0.7814, 0.8484], ["O", 0.3961, 0.8161, 0.7592], ["O", 0.6441, 0.6515, 0.4633], ["Ga", 0.346, 0.3956, 0.9009], ["Ba", 0.0649, 0.7915, 0.6298], ["Ba", 0.3668, 0.7491, 0.58], ["O", 0.207, 0.586, 0.4989], ["Ga", 0.063, 0.779, 0.7766], ["Ba", 0.1656, 0.4481, 0.6135], ["O", 0.2607, 0.1312, 0.6425], ["O", 0.2332, 0.5157, 0.6947], ["O", 0.4932, 0.969, 0.9107], ["O", 0.0013, 0.655, 0.6935], ["O", 0.1715, 0.6469, 0.5863], ["O", 0.3491, 0.8545, 0.979], ["O", 0.7112, 0.0404, 0.9414], ["Ga", 0.9251, 0.8954, 0.8451], ["Ga", 0.7173, 0.5506, 0.7224], ["O", 0.9209, 0.1831, 0.9334], ["O", 0.0683, 0.9777, 0.5958], ["Ga", 0.8842, 0.5044, 0.9316], ["O", 0.8012, 0.2467, 0.8505], ["Ba", 0.2871, 0.9961, 0.5036], ["O", 0.0176, 0.581, 0.9345], ["O", 0.3908, 0.6821, 0.9401], ["O", 0.8268, 0.3775, 0.5331], ["Ga", 0.5499, 0.7465, 0.4913], ["Ba", 0.8066, 0.0006, 0.7303], ["O", 0.3929, 0.514, 0.5586], ["Ga", 0.9273, 0.3266, 0.8533], ["Ba", 0.5093, 0.6448, 0.785], ["Ga", 0.3042, 0.4814, 0.5164], ["O", 0.362, 0.95, 0.7052], ["O", 0.1093, 0.1148, 0.7383], ["O", 0.9941, 0.9752, 0.5092], ["Ga", 0.669, 0.8133, 0.5719], ["O", 0.2215, 0.148, 0.8848], ["O", 0.3647, 0.6507, 0.8498], ["Ga", 0.8759, 0.4115, 0.6368], ["O", 0.4276, 0.6176, 0.7154], ["O", 0.7064, 0.6648, 0.8162], ["O", 0.5883, 0.5851, 0.9763], ["Ga", 0.0036, 0.0517, 0.5562], ["O", 0.6203, 0.4949, 0.5895], ["O", 0.4116, 0.6345, 0.6399], ["Ga", 0.1074, 0.8837, 0.9101], ["O", 0.5637, 0.8722, 0.8308], ["O", 0.0421, 0.2261, 0.858], ["O", 0.7281, 0.3638, 0.6482], ["O", 0.5966, 0.339, 0.9668], ["Ga", 0.931, 0.3856, 0.4919], ["O", 0.5818, 0.7081, 0.546], ["Ba", 0.441, 0.2494, 0.5215], ["Ga", 0.8315, 0.1106, 0.8273], ["Ga", 0.6995, 0.5793, 0.6238], ["Ga", 0.5096, 0.4642, 0.9592], ["Ga", 0.2702, 0.5457, 0.8328], ["Ga", 0.5973, 0.9853, 0.7972], ["Ga", 0.6983, 0.8322, 0.6609], ["Ba", 0.4517, 0.3984, 0.6989], ["O", 0.9916, 0.413, 0.672], ["Ga", 0.7004, 0.2298, 0.68], ["O", 0.8684, 0.0224, 0.8691], ["O", 0.6861, 0.9784, 0.6657], ["O", 0.5627, 0.8006, 0.6862], ["O", 0.3945, 0.2678, 0.9219], ["Ga", 0.6152, 0.3233, 0.609], ["O", 0.8438, 0.5507, 0.6178], ["Ga", 0.6854, 0.3411, 0.5192]]}, "structure_after_r2scan": {"lattice_angstrom": [[12.219, 0.0, 0.0], [0.0, 12.219, 0.0], [0.0, 0.0, 34.535]], "sites_fractional": [["In", 0.9803, 0.9557, 0.4443], ["In", 0.274, 0.2783, 0.4364], ["In", 0.9795, 0.5114, 0.43], ["In", 0.2941, 0.7021, 0.4666], ["In", 0.5117, 0.9588, 0.4501], ["In", 0.7497, 0.2551, 0.427], ["In", 0.5112, 0.5068, 0.4512], ["In", 0.7294, 0.7682, 0.4386], ["As", 0.1246, 0.383, 0.3969], ["As", 0.3835, 0.1198, 0.4019], ["As", 0.1434, 0.861, 0.4071], ["As", 0.3755, 0.6171, 0.4009], ["As", 0.6101, 0.3836, 0.3956], ["As", 0.8821, 0.1085, 0.3995], ["As", 0.6159, 0.8841, 0.3901], ["As", 0.8621, 0.6457, 0.3925], ["In", 0.0015, 0.2477, 0.355], ["In", 0.2481, 0.0014, 0.3577], ["In", 0.0114, 0.7605, 0.3552], ["In", 0.2536, 0.504, 0.3535], ["In", 0.4936, 0.2443, 0.3539], ["In", 0.7533, 0.0028, 0.3515], ["In", 0.4903, 0.7424, 0.354], ["In", 0.7477, 0.5003, 0.3533], ["As", 0.125, 0.125, 0.3096], ["As", 0.375, 0.375, 0.3096], ["As", 0.125, 0.625, 0.3096], ["As", 0.375, 0.875, 0.3096], ["As", 0.625, 0.125, 0.3096], ["As", 0.875, 0.375, 0.3096], ["As", 0.625, 0.625, 0.3096], ["As", 0.875, 0.875, 0.3096], ["In", 0.0, 0.0, 0.2654], ["In", 0.25, 0.25, 0.2654], ["In", 0.0, 0.5, 0.2654], ["In", 0.25, 0.75, 0.2654], ["In", 0.5, 0.0, 0.2654], ["In", 0.75, 0.25, 0.2654], ["In", 0.5, 0.5, 0.2654], ["In", 0.75, 0.75, 0.2654], ["As", 0.125, 0.375, 0.2211], ["As", 0.375, 0.125, 0.2211], ["As", 0.125, 0.875, 0.2211], ["As", 0.375, 0.625, 0.2211], ["As", 0.625, 0.375, 0.2211], ["As", 0.875, 0.125, 0.2211], ["As", 0.625, 0.875, 0.2211], ["As", 0.875, 0.625, 0.2211], ["In", 0.0, 0.25, 0.1769], ["In", 0.25, 0.0, 0.1769], ["In", 0.0, 0.75, 0.1769], ["In", 0.25, 0.5, 0.1769], ["In", 0.5, 0.25, 0.1769], ["In", 0.75, 0.0, 0.1769], ["In", 0.5, 0.75, 0.1769], ["In", 0.75, 0.5, 0.1769], ["As", 0.125, 0.125, 0.1327], ["As", 0.375, 0.375, 0.1327], ["As", 0.125, 0.625, 0.1327], ["As", 0.375, 0.875, 0.1327], ["As", 0.625, 0.125, 0.1327], ["As", 0.875, 0.375, 0.1327], ["As", 0.625, 0.625, 0.1327], ["As", 0.875, 0.875, 0.1327], ["In", 0.0027, 0.9972, 0.0868], ["In", 0.2448, 0.2504, 0.0892], ["In", 0.9966, 0.4985, 0.0862], ["In", 0.2414, 0.7589, 0.0894], ["In", 0.5099, 0.9926, 0.0895], ["In", 0.7638, 0.236, 0.0893], ["In", 0.5017, 0.5027, 0.0919], ["In", 0.7558, 0.7454, 0.0853], ["As", 0.1093, 0.3569, 0.0421], ["As", 0.3737, 0.1166, 0.0475], ["As", 0.1002, 0.8529, 0.0416], ["As", 0.386, 0.6388, 0.0511], ["As", 0.6249, 0.3648, 0.0548], ["As", 0.8776, 0.1185, 0.0361], ["As", 0.6165, 0.8615, 0.0411], ["As", 0.8652, 0.6044, 0.0352], ["In", 0.9767, 0.2541, 0.9846], ["In", 0.2526, 0.9709, 0.012], ["In", 0.0221, 0.6591, 0.9851], ["In", 0.2609, 0.4906, 0.0211], ["In", 0.4782, 0.268, 0.0109], ["In", 0.7555, 0.9691, 0.9978], ["In", 0.4905, 0.7289, 0.9916], ["In", 0.7224, 0.452, 0.9957], ["O", 0.2192, 0.4808, 0.8994], ["Ga", 0.347, 0.9238, 0.9308], ["Ga", 0.0662, 0.9906, 0.7768], ["O", 0.4169, 0.8265, 0.4729], ["O", 0.8681, 0.8955, 0.9563], ["O", 0.7242, 0.8314, 0.8907], ["Ga", 0.3406, 0.3358, 0.7965], ["O", 0.6319, 0.8573, 0.4845], ["Ga", 0.8081, 0.7047, 0.7847], ["Ba", 0.8214, 0.5866, 0.5383], ["Ga", 0.3219, 0.9772, 0.657], ["O", 0.1013, 0.5161, 0.8385], ["O", 0.2243, 0.7406, 0.6822], ["Ga", 0.0475, 0.1482, 0.9051], ["O", 0.6444, 0.1587, 0.6287], ["O", 0.1747, 0.6738, 0.7617], ["O", 0.9333, 0.067, 0.7872], ["O", 0.7158, 0.4742, 0.9273], ["O", 0.4525, 0.0434, 0.6416], ["O", 0.4712, 0.2906, 0.78], ["Ga", 0.616, 0.9004, 0.9218], ["O", 0.8321, 0.8048, 0.6675], ["O", 0.2096, 0.3618, 0.5406], ["O", 0.4615, 0.0452, 0.7847], ["Ga", 0.2524, 0.8033, 0.7301], ["O", 0.1114, 0.7741, 0.9504], ["Ga", 0.3814, 0.1625, 0.6186], ["O", 0.9639, 0.5135, 0.4904], ["O", 0.7554, 0.6675, 0.7338], ["O", 0.9482, 0.6432, 0.7951], ["O", 0.2252, 0.7805, 0.5174], ["Ga", 0.9006, 0.2559, 0.5574], ["O", 0.6321, 0.5538, 0.6722], ["O", 0.5977, 0.466, 0.7467], ["Ba", 0.684, 0.0397, 0.5244], ["O", 0.0574, 0.4685, 0.7495], ["Ga", 0.8777, 0.7212, 0.7065], ["O", 0.1155, 0.1303, 0.5578], ["O", 0.9547, 0.3326, 0.5967], ["O", 0.9161, 0.3793, 0.8019], ["Ga", 0.2533, 0.1709, 0.9331], ["O", 0.5918, 0.9263, 0.5829], ["O", 0.3264, 0.1102, 0.572], ["O", 0.8053, 0.1839, 0.7079], ["Ga", 0.9646, 0.4979, 0.7054], ["O", 0.215, 0.2514, 0.7924], ["O", 0.455, 0.2923, 0.6237], ["Ga", 0.1951, 0.5323, 0.7448], ["O", 0.2229, 0.1824, 0.4832], ["Ga", 0.6591, 0.6302, 0.9305], ["Ga", 0.1299, 0.6693, 0.533], ["O", 0.6977, 0.0695, 0.7967], ["Ga", 0.5206, 0.5329, 0.5451], ["Ga", 0.4778, 0.8634, 0.7241], ["Ba", 0.9816, 0.2541, 0.7319], ["Ba", 0.6997, 0.2447, 0.9151], ["O", 0.8109, 0.6508, 0.936], ["O", 0.3425, 0.1801, 0.7262], ["O", 0.5791, 0.6599, 0.8848], ["O", 0.1134, 0.2257, 0.9459], ["O", 0.6053, 0.9035, 0.746], ["Ga", 0.4752, 0.1585, 0.7505], ["O", 0.9399, 0.4105, 0.887], ["O", 0.8757, 0.3658, 0.4402], ["O", 0.4784, 0.0576, 0.4958], ["Ga", 0.1703, 0.1668, 0.8345], ["Ga", 0.1926, 0.0442, 0.5976], ["Ga", 0.846, 0.7856, 0.9202], ["O", 0.29, 0.4788, 0.7833], ["O", 0.1293, 0.8741, 0.7476], ["O", 0.0417, 0.8686, 0.8139], ["O", 0.3608, 0.396, 0.4716], ["O", 0.5788, 0.2093, 0.7148], ["Ga", 0.9967, 0.503, 0.7982], ["Ba", 0.3413, 0.8894, 0.8283], ["O", 0.1868, 0.6103, 0.9877], ["Ga", 0.1424, 0.2403, 0.5222], ["Ga", 0.2329, 0.1299, 0.7551], ["O", 0.863, 0.1144, 0.561], ["Ga", 0.0722, 0.4909, 0.8926], ["O", 0.2429, 0.8674, 0.8969], ["O", 0.3301, 0.3789, 0.8472], ["O", 0.9881, 0.7168, 0.5359], ["O", 0.6641, 0.715, 0.6169], ["Ga", 0.508, 0.6401, 0.6747], ["Ga", 0.8692, 0.0166, 0.9212], ["O", 0.6143, 0.7778, 0.9538], ["Ga", 0.299, 0.6145, 0.6787], ["O", 0.2605, 0.9066, 0.6154], ["O", 0.8662, 0.3793, 0.9696], ["O", 0.8312, 0.4497, 0.7238], ["O", 0.9946, 0.2612, 0.5128], ["O", 0.9669, 0.7993, 0.8873], ["Ga", 0.4348, 0.6195, 0.8926], ["Ba", 0.6994, 0.3036, 0.7742], ["O", 0.8729, 0.8323, 0.4645], ["O", 0.5872, 0.4468, 0.5063], ["Ga", 0.5931, 0.017, 0.6259], ["O", 0.6888, 0.2201, 0.4811], ["O", 0.7957, 0.829, 0.8167], ["Ga", 0.9103, 0.8308, 0.5165], ["O", 0.3876, 0.4085, 0.9927], ["O", 0.4535, 0.4723, 0.9086], ["O", 0.6157, 0.2516, 0.5577], ["O", 0.4336, 0.6134, 0.4938], ["O", 0.2823, 0.0413, 0.9566], ["Ga", 0.2514, 0.7187, 0.959], ["O", 0.0319, 0.0011, 0.916], ["O", 0.1972, 0.0452, 0.8029], ["O", 0.7911, 0.8166, 0.5489], ["O", 0.9153, 0.8031, 0.749], ["Ga", 0.6652, 0.7624, 0.8462], ["O", 0.3831, 0.7929, 0.7592], ["O", 0.6313, 0.6422, 0.461], ["Ga", 0.3338, 0.3813, 0.9006], ["Ba", 0.0575, 0.7774, 0.6295], ["Ba", 0.3541, 0.7333, 0.5804], ["O", 0.1942, 0.575, 0.4956], ["Ga", 0.0477, 0.7582, 0.7729], ["Ba", 0.1536, 0.432, 0.6096], ["O", 0.248, 0.1143, 0.6436], ["O", 0.2264, 0.4901, 0.6943], ["O", 0.4781, 0.9412, 0.9081], ["O", 0.9886, 0.6359, 0.6902], ["O", 0.1589, 0.6311, 0.584], ["O", 0.337, 0.8417, 0.9787], ["O", 0.7036, 0.0227, 0.939], ["Ga", 0.917, 0.8729, 0.843], ["Ga", 0.7059, 0.5285, 0.7203], ["O", 0.9027, 0.1648, 0.9294], ["O", 0.0558, 0.9661, 0.5967], ["Ga", 0.8671, 0.4887, 0.9291], ["O", 0.7958, 0.2261, 0.8454], ["Ba", 0.2791, 0.9828, 0.5062], ["O", 0.0049, 0.5558, 0.9342], ["O", 0.3824, 0.6731, 0.9387], ["O", 0.8145, 0.3645, 0.5311], ["Ga", 0.5376, 0.7339, 0.4906], ["Ba", 0.7955, 0.9815, 0.7275], ["O", 0.38, 0.496, 0.556], ["Ga", 0.9199, 0.3089, 0.8478], ["Ba", 0.4931, 0.6172, 0.7851], ["Ga", 0.2904, 0.47, 0.5134], ["O", 0.3473, 0.9247, 0.7048], ["O", 0.1025, 0.0917, 0.7358], ["O", 0.986, 0.963, 0.51], ["Ga", 0.6568, 0.7962, 0.5703], ["O", 0.2085, 0.1296, 0.8835], ["O", 0.352, 0.6288, 0.8484], ["Ga", 0.8661, 0.3933, 0.634], ["O", 0.4169, 0.5975, 0.7144], ["O", 0.6931, 0.6459, 0.8133], ["O", 0.58, 0.5717, 0.9748], ["Ga", 0.9917, 0.0392, 0.557], ["O", 0.606, 0.4757, 0.5882], ["O", 0.4001, 0.61, 0.6385], ["Ga", 0.0956, 0.8678, 0.9096], ["O", 0.5562, 0.8549, 0.8286], ["O", 0.0335, 0.2095, 0.8548], ["O", 0.7192, 0.3425, 0.6452], ["O", 0.5814, 0.3278, 0.9666], ["Ga", 0.9193, 0.3722, 0.49], ["O", 0.5706, 0.69, 0.5448], ["Ba", 0.4236, 0.241, 0.5235], ["Ga", 0.8243, 0.0878, 0.8239], ["Ga", 0.6864, 0.5598, 0.6222], ["Ga", 0.4961, 0.4521, 0.9591], ["Ga", 0.2553, 0.516, 0.8391], ["Ga", 0.5892, 0.9661, 0.7943], ["Ga", 0.6851, 0.8124, 0.659], ["Ba", 0.4438, 0.3776, 0.6988], ["O", 0.9842, 0.3947, 0.6682], ["Ga", 0.692, 0.2081, 0.6766], ["O", 0.8624, 0.0021, 0.8661], ["O", 0.6767, 0.9589, 0.6632], ["O", 0.5476, 0.7815, 0.6831], ["O", 0.3649, 0.2636, 0.9287], ["Ga", 0.6039, 0.3054, 0.607], ["O", 0.8306, 0.5319, 0.6156], ["Ga", 0.6731, 0.327, 0.5168]]}, "definitions": "The barrier for holes is the channel's valence edge less the insulator's, and that for electrons is the insulator's conduction edge less the channel's. By our own rule, the glass's valence edge passes over one filled level for every 20 anions, which in oxides usually puts it 0.2 to 0.7 eV under the highest, and with nitrogen can put it further. Its conduction edge passes over up to as many empty levels that are spread over fewer than ten atoms.", "run_times": ["r²SCAN and HSE06 on the channel's crystal in our DFT code (8 atoms): 52 s on 16 vCPUs (AMD EPYC).", "melt, quench and vibrations of the glass with PET-MAD, 6 runs (120 atoms): 3,152 to 3,788 s each on 4 vCPUs (AMD EPYC).", "r²SCAN relaxation of the glass in our DFT code, 6 runs (120 atoms): 149 to 359 s each on 16 vCPUs (AMD EPYC, Intel Xeon).", "levels of the glass in our DFT code, once with HSE06 and twice with dielectric-dependent PBE0, 6 runs (120 atoms): 638 to 906 s each on 16 vCPUs (AMD EPYC, Intel Xeon).", "melt and quench of the insulator on the channel with PET-MAD, 10 runs (268 atoms): 581 to 1,419 s each on 16 vCPUs (AMD EPYC, Intel Xeon).", "r²SCAN relaxation of the stack in our DFT code, 10 runs (268 atoms): 473 to 859 s each on 16 vCPUs (Intel Xeon)."]}